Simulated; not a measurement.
{"material": "amorphous SiO₂/largely crystalline HfO₂ with an oxide layer of 50% Dy and 50% Nb", "family": "dipole layers between amorphous silica and largely crystalline hafnia", "design": {"dopant": "Dy", "codopant": "Nb", "share": 50}, "added_cations_1e14_per_cm2": {"Dy": 3.63, "Nb": 3.63}, "method": "Learned potentials made this structure. NEP89 quenched the two films, and PET-MAD relaxed them, and then, with every mass set to 25 u, melted the middle of the stack at 5000 K, held it at 3200 K for 4.5 ps, cooled it to 1400 K in 9 ps and then to 100 K, and relaxed it. r²SCAN in our DFT code at 500 eV (PAW, Γ point, dipole correction) then relaxed it for up to 12 steps, towards 0.12 eV/Å. Atoms tagged 0 stayed where the potentials put them, and those tagged 2 moved as one body. The undoped stacks' and crystalline oxides' values were calculated beforehand in our DFT code, with the same PAW files. A threshold shift is the vacuum step of a blank, which is the same stack with a layer of HfO₂, less this stack's. The learned potential is poor for open 4f shells, so it melted Y in place of Dy, and only the DFT relaxation tells the two apart. There Dy is trivalent, with its 4f electrons held in the core, so their levels are left out of the gap.", "check_against_measurements": "This method missed its check: for six elements, differences between mean shifts were 0.32 V off, where 0.25 was allowed and predicting no change gives 0.44. That supports a large change's direction, and not its size. The other quantities are unchecked. Measured with Dy alone, in other stacks: about −0.25 V from a 1 nm cap, of which an unknown share reached the interface (Van Elshocht et al., Journal of Vacuum Science and Technology B 27, 209, 2009). No measured shift was compared for Nb.", "limits": "There is no silicon channel, gate metal or fixed charge, and the layer was put at the interface by hand. The potentials have no explicit long-range electrostatics. PET-MAD's energies favour large dipoles more than r²SCAN's do, so it probably exaggerates differences between layers. The slab's free faces can set its gap. The melt's height is fixed by an assumed volume for each oxide, which the added thickness mostly repeats.", "note": "This is one small glass. Its step scatters from glass to glass by 0.6 to 1.2 V, depending on the layer, so only the mean of many is a prediction. A state's shares are as our DFT code divides it among the atoms, and another division would give other shares.", "caution": "Some of these results are doubtful; see the notes after them.", "zero_of_the_shifts": "The blank only adds HfO₂ to HfO₂, which should shift nothing, yet its vacuum step lies 0.26 ± 0.05 V from that of the stack with no layer, for an unknown cause. So the zero of these shifts is unsure by about that much, and those from the blank were mostly more negative than the measured ones.", "threshold_shift_of_all_cells_V": {"mean": -0.308, "standard_error": 0.074, "cells": 126, "mean_from_the_stack_with_no_layer": -0.041}, "r2SCAN": {"vacuum_step_hafnia_less_silica_eV": -1.057, "slab_gap_eV": 3.397, "highest_filled_state_shares": {"O": 0.96, "Si": 0.0, "Hf": 0.04, "Dy": 0.0, "Nb": 0.0}, "lowest_empty_state_shares": {"O": 0.3, "Si": 0.0, "Hf": 0.04, "Dy": 0.02, "Nb": 0.64}, "threshold_shift_V": -0.797, "largest_force_left_eV_per_angstrom": 0.198, "dopants": {"Dy": {"effective_coordination_number": 5.04, "oxygen_bond_angstrom": 2.256, "share_of_its_oxygens_on_Si": 0.61, "share_of_its_oxygens_on_Hf": 0.44}, "Nb": {"effective_coordination_number": 5.18, "oxygen_bond_angstrom": 1.96, "share_of_its_oxygens_on_Si": 0.24, "share_of_its_oxygens_on_Hf": 0.62}}, "Si_O_Si_bridges": 40, "oxygens_on_one_Si": 16, "O_O_bonds": 0}, "structure_from_the_learned_potentials": {"cell_angstrom": [10.5, 10.5, 29.0], "elements": "O O O O O O O O O O Si O O Si O Si O Si Si Si O O Si O Si Si O O O O O O O O O Si Si Si Si O O O O Si Si Si Si O O O O O O Si O Si Si Si O Si Si O O O Si O O O O O O O Hf O O Hf O O O Hf Hf O Hf O Hf Hf Hf Hf O Hf O O Hf O O O Hf Hf Hf O O O O O O O O O O O O Hf Hf O Hf Hf O O O Hf O O Hf O O O O O Hf O O O O O O Hf O O Hf O O O O Hf Dy O Nb O O O O O O O O O Nb O Nb O Dy O Dy O Dy Nb O O", "tags": "000000101001100110010111001110000001011111110011010100101011101010111111111211222211112211212122112222211112221211221211111121212122122122112222111111111111111111111111", "positions_angstrom": [[5.554, 1.892, 5.996], [6.562, 4.452, 5.487], [10.26, 9.547, 7.433], [0.335, 1.472, 8.552], [4.855, 10.169, 7.36], [3.696, 0.195, 5.019], [7.124, 4.278, 11.884], [0.95, 10.071, 5.106], [7.858, 6.921, 11.842], [6.982, 8.707, 7.461], [5.445, 3.518, 6.29], [1.465, 7.081, 16.221], [5.428, 1.331, 11.237], [2.313, 3.588, 5.923], [0.058, 5.784, 7.698], [3.498, 7.104, 9.245], [4.16, 4.058, 13.661], [0.138, 5.9, 6.084], [1.889, 1.726, 8.155], [8.214, 2.664, 15.365], [4.656, 7.613, 8.265], [2.338, 6.68, 8.199], [4.767, 5.565, 13.798], [8.101, 3.868, 9.497], [2.177, 0.62, 5.48], [10.296, 10.442, 8.762], [8.462, 2.075, 11.452], [1.09, 8.522, 12.129], [9.733, 4.373, 11.788], [8.821, 9.131, 5.402], [3.919, 3.954, 5.832], [5.776, 3.847, 7.88], [0.394, 7.495, 5.734], [2.238, 0.575, 7.088], [6.264, 9.827, 5.22], [5.712, 10.263, 11.198], [7.304, 8.705, 5.848], [2.403, 1.971, 10.901], [1.015, 6.062, 8.911], [0.49, 7.181, 9.975], [8.894, 0.1, 9.598], [6.367, 5.7, 9.883], [4.756, 9.581, 12.372], [2.545, 4.815, 10.848], [7.601, 5.665, 5.93], [6.919, 4.729, 8.684], [8.582, 0.446, 11.162], [7.293, 10.102, 11.655], [7.612, 5.646, 7.552], [3.673, 5.808, 10.223], [9.173, 5.46, 5.483], [5.231, 7.125, 16.484], [2.057, 3.175, 7.471], [10.387, 9.056, 5.89], [0.85, 9.762, 9.767], [5.102, 0.3, 5.876], [6.688, 5.901, 11.5], [5.566, 8.991, 8.226], [1.396, 4.697, 9.688], [1.371, 8.467, 10.576], [8.454, 3.673, 11.084], [7.103, 7.134, 5.393], [5.306, 6.091, 12.341], [1.957, 2.213, 5.057], [0.389, 4.916, 12.899], [1.336, 4.87, 5.573], [5.66, 9.5, 9.758], [10.283, 6.162, 13.725], [3.22, 3.369, 11.184], [2.945, 8.299, 10.192], [2.846, 1.554, 9.414], [9.722, 10.496, 12.219], [5.051, 7.992, 18.434], [1.298, 6.679, 20.366], [8.26, 4.296, 20.038], [1.384, 7.125, 22.448], [6.116, 5.387, 14.662], [8.59, 9.554, 19.944], [8.384, 5.759, 23.924], [10.134, 4.46, 23.553], [4.886, 1.876, 22.451], [4.886, 5.756, 23.92], [10.19, 5.401, 19.766], [1.487, 0.802, 14.259], [1.279, 2.556, 18.451], [4.856, 2.77, 18.389], [6.632, 9.709, 23.55], [6.637, 4.463, 23.551], [8.32, 7.052, 16.157], [6.617, 0.141, 19.796], [6.632, 8.236, 22.158], [4.175, 1.266, 14.187], [1.383, 1.874, 22.452], [10.452, 0.976, 18.313], [1.383, 8.565, 23.973], [8.382, 0.507, 23.928], [8.401, 7.98, 18.651], [10.433, 10.438, 19.974], [10.132, 9.71, 23.551], [3.135, 2.986, 22.167], [10.134, 2.986, 22.165], [8.381, 8.566, 23.97], [4.887, 3.316, 23.978], [3.366, 6.669, 18.116], [3.14, 1.58, 18.454], [6.73, 4.028, 18.05], [4.706, 4.339, 19.685], [4.88, 0.507, 23.923], [10.134, 8.236, 22.161], [3.134, 8.237, 22.161], [4.055, 3.425, 16.76], [8.383, 7.124, 22.446], [6.962, 5.604, 16.375], [3.059, 9.031, 14.756], [4.883, 7.125, 22.446], [3.135, 4.46, 23.553], [1.346, 1.57, 20.367], [1.385, 5.755, 23.921], [4.82, 9.547, 19.849], [6.528, 5.341, 19.9], [0.903, 3.57, 13.696], [9.953, 3.608, 18.496], [3.032, 5.752, 19.801], [6.784, 6.593, 18.356], [8.385, 3.317, 23.978], [8.421, 6.843, 20.343], [10.131, 5.707, 21.966], [6.757, 9.166, 18.295], [8.384, 1.874, 22.453], [1.609, 9.485, 19.83], [1.383, 3.314, 23.981], [3.126, 0.458, 21.966], [9.851, 6.511, 18.186], [3.134, 5.709, 21.967], [10.13, 0.458, 21.968], [3.185, 0.212, 19.926], [4.884, 8.564, 23.974], [6.631, 0.458, 21.967], [0.248, 1.647, 12.98], [4.924, 1.563, 20.349], [1.381, 0.506, 23.925], [6.636, 5.708, 21.963], [6.637, 2.987, 22.164], [3.132, 9.712, 23.551], [2.797, 2.902, 15.068], [9.884, 9.0, 17.434], [3.363, 7.601, 16.093], [8.308, 1.652, 20.176], [2.621, 0.721, 11.896], [8.306, 4.229, 15.774], [1.232, 2.336, 16.501], [3.73, 9.049, 17.294], [1.744, 5.421, 12.113], [0.848, 2.276, 11.173], [8.548, 1.916, 16.821], [6.505, 1.528, 18.355], [3.338, 10.314, 13.447], [10.072, 8.908, 14.837], [8.225, 2.79, 18.627], [3.654, 6.469, 14.519], [5.692, 2.65, 12.915], [6.873, 2.303, 14.603], [9.587, 8.019, 12.759], [1.641, 4.352, 19.375], [10.399, 0.581, 16.116], [10.163, 7.613, 16.159], [9.415, 1.888, 14.512], [4.935, 6.858, 20.279]]}, "structure_after_r2SCAN": {"cell_angstrom": [10.5, 10.5, 29.0], "elements": "O O O O O O O O O O Si O O Si O Si O Si Si Si O O Si O Si Si O O O O O O O O O Si Si Si Si O O O O Si Si Si Si O O O O O O Si O Si Si Si O Si Si O O O Si O O O O O O O Hf O O Hf O O O Hf Hf O Hf O Hf Hf Hf Hf O Hf O O Hf O O O Hf Hf Hf O O O O O O O O O O O O Hf Hf O Hf Hf O O O Hf O O Hf O O O O O Hf O O O O O O Hf O O Hf O O O O Hf Dy O Nb O O O O O O O O O Nb O Nb O Dy O Dy O Dy Nb O O", "tags": "000000101001100110010111001110000001011111110011010100101011101010111111111211222211112211212122112222211112221211221211111121212122122122112222111111111111111111111111", "positions_angstrom": [[5.554, 1.892, 5.996], [6.562, 4.452, 5.487], [10.26, 9.547, 7.433], [0.335, 1.472, 8.552], [4.855, 10.169, 7.36], [3.696, 0.195, 5.019], [7.141, 4.138, 11.866], [0.95, 10.071, 5.106], [7.926, 6.754, 11.861], [6.982, 8.707, 7.461], [5.445, 3.518, 6.29], [1.63, 6.762, 16.115], [5.322, 1.268, 11.176], [2.313, 3.588, 5.923], [0.058, 5.784, 7.698], [3.494, 7.129, 9.232], [4.15, 3.779, 13.555], [0.138, 5.9, 6.084], [1.889, 1.726, 8.155], [8.422, 2.152, 15.109], [4.656, 7.613, 8.265], [2.317, 6.701, 8.21], [4.796, 5.255, 13.795], [8.119, 3.86, 9.488], [2.177, 0.62, 5.48], [10.296, 10.442, 8.762], [8.464, 1.962, 11.382], [1.347, 8.551, 12.152], [9.731, 4.271, 11.825], [8.821, 9.131, 5.402], [3.919, 3.954, 5.832], [5.776, 3.847, 7.88], [0.394, 7.495, 5.734], [2.238, 0.575, 7.088], [6.264, 9.827, 5.22], [5.651, 10.212, 11.163], [7.304, 8.705, 5.848], [2.446, 1.987, 10.867], [0.993, 6.101, 8.924], [0.525, 7.227, 10.05], [8.853, 0.037, 9.531], [6.353, 5.651, 9.914], [4.65, 9.46, 12.229], [2.513, 4.828, 10.849], [7.601, 5.665, 5.93], [6.919, 4.729, 8.684], [8.542, 0.332, 11.105], [7.222, 10.094, 11.658], [7.612, 5.646, 7.552], [3.606, 5.902, 10.301], [9.173, 5.46, 5.483], [5.378, 6.948, 16.318], [2.057, 3.175, 7.471], [10.387, 9.056, 5.89], [0.846, 9.8, 9.798], [5.102, 0.3, 5.876], [6.721, 5.765, 11.529], [5.566, 8.991, 8.226], [1.354, 4.742, 9.704], [1.463, 8.536, 10.564], [8.481, 3.564, 11.063], [7.103, 7.134, 5.393], [5.368, 5.938, 12.42], [1.957, 2.213, 5.057], [0.418, 4.625, 12.954], [1.336, 4.87, 5.573], [5.704, 9.465, 9.738], [10.367, 5.881, 13.876], [3.236, 3.4, 11.061], [2.99, 8.41, 10.074], [2.865, 1.493, 9.399], [9.735, 10.267, 12.042], [5.28, 7.291, 18.414], [1.585, 5.856, 20.107], [8.506, 3.364, 19.849], [1.653, 6.22, 22.2], [6.122, 4.879, 14.647], [8.818, 8.67, 19.755], [8.652, 4.854, 23.676], [10.403, 3.555, 23.305], [5.155, 0.971, 22.203], [5.155, 4.851, 23.672], [10.457, 4.699, 19.483], [1.521, 0.19, 14.148], [1.518, 1.797, 18.304], [5.147, 1.982, 18.184], [6.901, 8.803, 23.302], [6.906, 3.558, 23.303], [8.447, 6.469, 16.103], [6.878, -0.639, 19.611], [6.901, 7.331, 21.91], [4.219, 0.98, 14.149], [1.652, 0.969, 22.204], [10.372, 0.45, 18.156], [1.652, 7.66, 23.725], [8.651, -0.398, 23.68], [8.611, 7.212, 18.354], [10.578, 9.672, 19.705], [10.401, 8.805, 23.303], [3.404, 2.08, 21.919], [10.403, 2.081, 21.917], [8.65, 7.66, 23.722], [5.156, 2.411, 23.729], [3.659, 5.973, 17.91], [3.399, 0.853, 18.227], [7.082, 3.296, 17.784], [5.011, 3.518, 19.465], [5.149, -0.398, 23.675], [10.403, 7.33, 21.913], [3.403, 7.332, 21.913], [4.294, 2.858, 16.653], [8.652, 6.219, 22.198], [7.227, 4.894, 16.226], [3.403, 8.816, 14.887], [5.152, 6.219, 22.198], [3.404, 3.555, 23.305], [1.592, 0.725, 20.096], [1.654, 4.85, 23.673], [5.139, 8.706, 19.892], [6.837, 4.508, 19.64], [0.948, 3.248, 13.658], [10.246, 2.989, 18.24], [3.331, 4.939, 19.552], [6.93, 5.846, 18.128], [8.654, 2.412, 23.73], [8.673, 5.939, 20.036], [10.4, 4.802, 21.717], [6.957, 8.44, 18.115], [8.653, 0.968, 22.205], [1.73, 8.707, 19.538], [1.652, 2.409, 23.732], [3.395, -0.447, 21.718], [10.139, 5.83, 17.901], [3.403, 4.804, 21.719], [10.398, -0.447, 21.72], [3.424, -0.715, 19.535], [5.152, 7.659, 23.726], [6.9, -0.447, 21.719], [0.487, 1.271, 12.785], [5.188, 0.719, 20.061], [1.65, -0.4, 23.677], [6.904, 4.803, 21.715], [6.906, 2.082, 21.916], [3.401, 8.806, 23.303], [2.928, 2.569, 15.055], [10.008, 8.382, 17.203], [3.563, 7.295, 16.108], [8.614, 0.751, 20.022], [2.581, 0.879, 12.041], [8.601, 3.734, 15.413], [1.452, 1.594, 16.352], [3.762, 8.566, 17.687], [1.705, 5.288, 12.174], [0.854, 2.232, 11.061], [8.728, 1.381, 16.527], [6.866, 0.799, 18.179], [3.309, 10.038, 13.485], [10.096, 8.46, 14.644], [8.613, 1.946, 18.474], [3.684, 6.131, 14.54], [5.764, 2.454, 12.889], [7.022, 1.838, 14.439], [9.787, 7.751, 12.596], [1.968, 3.569, 19.099], [10.453, -0.01, 15.906], [10.318, 7.016, 15.846], [9.598, 1.385, 14.268], [5.207, 5.994, 20.077]]}, "notes_on_the_results": {"known_limit": "Where our DFT code holds a lanthanide's 4f shell in the core, it uses pslibrary's PAW files with an added f projector. That projector was set by agreement with VASP, so a repeat in VASP isn't wholly independent. "}, "run_times": ["melt and quench of 2 cells with the learned potential PET-MAD, 64 runs (168 atoms): 1,987 to 5,715 s each on 4 vCPUs (AMD EPYC, Intel Xeon).", "r²SCAN relaxation in our DFT code, 127 runs (168 atoms): 121 to 622 s each on 16 vCPUs (AMD EPYC, Intel Xeon).", "HSE06 single point in our DFT code, 4 runs (168 atoms): 424 to 1,151 s each on 16 vCPUs (AMD EPYC, Intel Xeon)."]}